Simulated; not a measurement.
{"formula": "CaCuGa", "space_group": "C2/m", "property": "Bader charges", "method": {"name": "r²SCAN, with Bader's analysis of the density", "program": "our DFT code", "known_error": "In our tests on over 100 crystals, our DFT code's and VASP's mean charges of an element differed by 0.01 e in the median, and by about 0.3 e at most, in perchlorates, where our DFT code's match a calculation with all the electrons."}, "notes": ["A Bader charge is not an oxidation state: in a salt it's usually smaller, and in an alloy it also counts how the atoms share the space.", "Our own script averages the atoms' charges, and gives any maximum of the density on a bond between two like atoms of a non-metal or metalloid to those atoms.", "Electrons between the atoms, as in an electride, count as an atom's unless the density has a maximum there."], "caution": "The crystal's structure or ground state is in some doubt; see the notes after the results.", "values": {"mean_charges_e": {"Ca": 1.35, "Cu": -0.72, "Ga": -0.63}, "mean_basin_volumes_Å3": {"Ca": 14.1, "Cu": 21.1, "Ga": 23.4}}, "structure": {"cell": {"a": 10.057, "b": 4.419, "c": 7.211, "beta": 133.01}, "sites": [["Ca", "4i", 0.0555, 0, 0.3099], ["Cu", "4i", 0.3351, 0, 0.2667], ["Ga", "4i", 0.3304, 0, 0.8968]], "relaxed_in": "r²SCAN", "starting_structure": "a calculated one from the Materials Project"}, "ground_state": {"method": "r²SCAN", "program": "our DFT code", "energy_above_hull_meV_per_atom": 23, "magnetic_order": "none"}, "notes_on_the_results": {"notes": ["The remaining notes are on the crystal's structure and ground state.", "The crystal lies 23 meV per atom above another structure of this formula, one built by analogy with a form of EuCuGa, in space group Imm2."]}, "run_times": {"this_property": ["Our DFT code, r²SCAN single point with Bader charges (6 atoms, 768 k-points): 45 s on 4 vCPUs (Intel Xeon)."]}}